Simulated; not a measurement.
{"formula": "Sm2NiMnO6", "space_group": "P2_1/c", "property": "relaxed structure and formation energy", "method": {"name": "r²SCAN+U (U = 2.4 eV on Ni and 1.7 eV on Mn)", "program": "our DFT code", "known_error": "On oxides and halides with a U in our tests, it missed measured formation enthalpies by 0.03 eV per atom and volumes by 1% on average. Its competing phases and elements may have used any of our builds. Put on one zero, their energies agreed within 0.13 meV per atom in nine of ten, but about one magnetic run in fifty ended in another state."}, "notes": ["A learned potential took the relaxation's first steps, and DFT finished it. No distortion of lower symmetry was looked for, except any that an order of spins or orbitals brings, so the crystal may be unstable against one.", "The hull is built from a list of measured and predicted phases of these elements, in the same method. Most of those were relaxed by a learned potential and then loosely by DFT, which in a few left the potential's cell as it was.", "The energies of the metals with a U, and of O₂, F₂ and Cl₂, each have a shift that is fitted to measured formation enthalpies.", "A label such as O1 counts that element's sites, in the structure's order.", "The formation energy is relative to rhombohedral Sm, Ni's fitted energy, Mn's fitted energy and O₂'s fitted energy.", "Our list of phases has no other structure of this formula, so none was compared.", "Sm is calculated as trivalent, with its 4f electrons held in the core, so their moment and levels are left out. Its PAW file is pslibrary's, regenerated with an added f projector that was set by agreement with VASP.", "Holding 4f in the core leaves false steps in formation energy from one lanthanide to the next. In our tests against measurement, and relative to La₂O₃, the sesquioxides in plain r²SCAN are bound too weakly by 0.4 eV for each Pr, 0.25 for Nd and 0.1 for Sm, and too strongly by up to 0.1 for Tb to Er and 0.2 for Tm. Gd's and Lu's, with 4f in the valence, are 0.15 and 0.2 too weak on that scale. The steps are smaller in alloys. The energy above the hull mostly cancels these steps. A frozen 4f shell overstates the lanthanides' contraction. In our r²SCAN tests against measured cells, insulators' volumes were typically 2% too large with Pr or Nd and 1 to 2% too small with Dy to Tm, against 0.5% too large with Y, La or Lu. Sm's empty 4f level may really lie below the conduction band, and narrow the gap.", "In our tests on oxides, the gap in r²SCAN with a U missed measured ones by 0.5 eV on average, and was about as often too wide as too narrow.", "r²SCAN+U can choose the wrong magnetic order, or give one to a crystal that really has none."], "values": {"formation_energy_eV_per_atom": -2.838, "energy_above_hull_meV_per_atom": 0, "band_gap_eV": 2.02, "gap_is_direct": false, "least_direct_gap_eV": 2.34, "density_g_per_cm3": 7.55, "volume_Å3_per_atom": 11.22, "magnetic_order_without_4f_moments": "ferromagnetic", "kind_of_order_is_decided_in_this_method": true, "net_moment_without_4f_moments_μB_per_formula_unit": 5.0, "dimensions_of_bonding": 3, "is_polar": false, "nearest_neighbours_Å": {"Mn–O": 1.9, "Ni–O": 2.03, "Sm–O": 2.31}, "neighbours": {"Sm": "8 O at 2.31 to 2.67 Å [1 more O at 3.10 Å]", "Ni": "6 O (2 at 2.03, 2 at 2.05 and 2 at 2.06 Å) [NiO₆ octahedron]", "Mn": "6 O (2 at 1.90, 2 at 1.91 and 2 at 1.92 Å) [MnO₆ octahedron]", "O1": "1 Mn at 1.91 Å, 1 Ni at 2.06 Å (Mn–O–Ni 151°) and 3 Sm (1 at 2.35, 1 at 2.53 and 1 at 2.65 Å)", "O2": "1 Mn at 1.92 Å, 1 Ni at 2.05 Å (Mn–O–Ni 150°) and 3 Sm (1 at 2.36, 1 at 2.52 and 1 at 2.67 Å)", "O3": "1 Mn at 1.90 Å, 1 Ni at 2.03 Å (Mn–O–Ni 151°) and 2 Sm at 2.31 and 2.37 Å"}, "shortest_distances_of_other_pairs_Å": {"Sm–Ni": 3.09, "Sm–Mn": 3.1, "Sm–Sm": 3.74, "Ni–Mn": 3.8}, "lowest_mixture_of_other_formulas": [{"formula": "Sm4Ni3MnO12", "space_group": "P-1", "share_of_atoms": 0.5, "formation_energy_eV_per_atom": -2.658, "structure_is_by_analogy": true}, {"formula": "Sm4NiMn3O12", "space_group": "P-1", "share_of_atoms": 0.5, "formation_energy_eV_per_atom": -2.921, "structure_is_by_analogy": true}], "energy_above_that_mixture_meV_per_atom": -49}, "measured": ["Measured on Sm2MnNiO6 (P21/c): band gap 1.2 eV (nanostructure, UV-visible).", "Measured on Sm2MnNiO6 (P21/c): band gap 1.41 eV (nanostructure, UV-visible).", "Measured on Sm2MnNiO6 (P21/c): band gap 1.8 eV (film, 140 nm, 300 K, valence-band photoemission plus O K-edge absorption)."], "structure": {"cell": {"a": 5.33, "b": 5.533, "c": 9.277, "beta": 124.92}, "sites": [["Sm", "4e", 0.2351, 0.0594, 0.7494], ["Ni", "2a", 0, 0, 0], ["Mn", "2d", 0.5, 0, 0.5], ["O", "4e", 0.1666, 0.1953, 0.4547], ["O", "4e", 0.259, 0.7141, 0.4519], ["O", "4e", 0.3474, 0.0236, 0.2584]], "relaxed_in": "r²SCAN+U (U = 2.4 eV on Ni and 1.7 eV on Mn)", "before_relaxation": {"source": "a calculated one from the Materials Project", "space_group": "P2_1/c", "cell": {"a": 5.37, "b": 5.633, "c": 9.35, "beta": 124.81}, "sites": [["Sm", "4e", 0.2327, 0.0642, 0.7491], ["Ni", "2a", 0, 0, 0], ["Mn", "2d", 0.5, 0, 0.5], ["O", "4e", 0.1609, 0.191, 0.452], ["O", "4e", 0.26, 0.7125, 0.4478], ["O", "4e", 0.3555, 0.0291, 0.2589]]}}, "notes_on_the_results": {"notes": ["Through its 8 O, Sm shares faces with 1 Ni and 1 Mn, edges with 4 Sm, 2 Ni and 2 Mn, and corners with 6 Sm, 1 Ni and 1 Mn. Through its 6 O, Ni shares faces with 2 Sm, edges with 4 Sm, and corners with 2 Sm and 6 Mn. Through its 6 O, Mn shares faces with 2 Sm, edges with 4 Sm, and corners with 2 Sm and 6 Ni.", "The relaxed crystal is itself among the listed phases, one from the Materials Project, and the Materials Project or the COD lists a sample in its space group.", "Occupations of the d shells' natural orbitals, out of 1 for each spin, with U = 1.7 eV on Mn and 2.4 eV on Ni: Ni, majority 1.00 × 2, 0.99, 0.98 × 2 and minority 0.99 × 3, 0.16, 0.15; Mn, majority 1.00 × 2, 0.99, 0.52 × 2 and minority 0.30 × 2, 0.13, 0.12, 0.11.", "The band gap is indirect, from the zone-boundary point k = (0.5, 0, 0) to the zone-boundary point k = (0.5, 0.5, −0.5). Both edges of the gap belong to the majority spin. The least direct gap within one spin lies at the zone-boundary point k = (0.5, 0.5, −0.5). Here k is in the reciprocal axes of the conventional cell."]}, "run_times": {"relaxation_and_ground_state": ["The learned potential PET-OMat, first guess at the structure, which DFT may not use (20 atoms): 8 s on 4 vCPUs (AMD EPYC).", "Our DFT code, r²SCAN+U single point, 8 runs (20 atoms): from 16 s (36 k-points, light settings) to 45 s (48 k-points, spin-polarised, light settings) on 4 vCPUs (AMD EPYC), summing to 2.9 min.", "Our DFT code, r²SCAN+U single point, 19 runs (spin-polarised): from 5 s (20 atoms, 36 k-points, light settings) to 1.7 min (40 atoms, 100 k-points) on 16 vCPUs (AMD EPYC), summing to 8.5 min.", "Our DFT code, r²SCAN+U relaxation, 4 runs (spin-polarised, 5 steps): from 18 s (20 atoms, 48 k-points) to 44 s (40 atoms, 18 k-points) on 16 vCPUs (AMD EPYC), summing to 1.9 min.", "Our DFT code, r²SCAN+U single point with band energies, 4 runs (20 atoms, 200 k-points, spin-polarised): from 23 s (bands at 25 k-points) to 35 s (bands at 98 k-points) on 16 vCPUs (AMD EPYC), summing to 1.8 min.", "Together these used 3.5 vCPU-hours."]}}